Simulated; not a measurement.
{"material": "amorphous Ni₅₉Zr₃₄Cu₇", "family": "amorphous metals", "design": {"base": "Ni", "second": "Cu", "second_percent": 7, "third": "Zr", "third_percent": 34, "fourth": null, "fourth_percent": 0}, "nominal_atomic_percent": {"Cu": 7.0, "Ni": 59.0, "Zr": 34.0}, "method": "One cell of this glass, which learned potentials quenched from the melt and DFT then relaxed. One cell's values scatter about the glass's. So fast a quench leaves more disorder than a real glass has, and the composition may really crystallise or unmix. VASP then calculated the cells in r²SCAN at one k-point, without spin. A cell counts as relaxed if no force is over 0.15 eV/Å. A learned potential proposes how the ions follow a strain, and directions in which it slides are pinned. That can leave one cell's modulus a fifth too high. The moduli are Voigt's averages, an upper bound. Neighbours are counted within the mean of their solid-angle shells, and their means are over the atoms. The mean bond length is over all those pairs. The check against measurements used each kind of bond's median instead, and not this mean. The formation energy is from the elements' crystals and molecules, whose runs had their own cutoff and k-meshes, with no correction.", "check_against_measurements": {"summary": "Against measurements on amorphous metals, this method's mean error, and its root-mean-square error in a change, were: density 3% high and 9% (31 cases); Young's modulus 9% low and 17% (58 cases, and 2 with no value). Over amorphous materials of all sorts, they were 1% high and 2% for 50 bond lengths, and 1% high and 13% for 53 coordination numbers. No formation energy or thermal conductivity was compared. Magnetisations were compared almost only for alloys rich in Fe, Co and Ni. The spins start parallel, so a dilute alloy can keep a moment here and really be no ferromagnet, as Co₄₅Y₅₅ did, with 0.12 T.", "properties": {"density": {"bar": "missed, with an error in a change of 9%, against a bar of 5.5% and 80% for predicting no change", "least_change_taken_as_resolved": "10%"}, "Young's modulus": {"bar": "missed, with an error in a change of 17% (20% among films), against a bar of 11% and 81% for predicting no change", "least_change_taken_as_resolved": "22%"}}}, "atoms_in_the_cell": {"Cu": 6, "Ni": 59, "Zr": 34}, "density_g_per_cm3": 8.033, "youngs_modulus_gpa": null, "mean_coordination": 12.02, "mean_bond_length_angstrom": 2.768, "formation_energy_ev_per_atom": -0.315, "bulk_modulus_gpa": null, "shear_modulus_gpa": null, "failures": [], "structure_from_the_learned_potential": {"cubic_cell_side_angstrom": 11.313, "positions_angstrom": {"Cu": [[4.295, 3.234, 4.693], [2.901, 5.088, 5.78], [10.931, 5.668, 2.909], [1.204, 0.275, 5.223], [6.042, 6.212, 8.523], [11.067, 0.74, 7.375]], "Ni": [[0.894, 6.533, 6.843], [10.241, 4.478, 10.127], [6.02, 0.966, 4.651], [7.139, 0.646, 10.745], [3.84, 9.179, 0.965], [0.633, 7.402, 4.439], [9.63, 8.675, 5.194], [8.879, 5.445, 7.567], [3.686, 0.375, 4.77], [5.345, 8.632, 8.134], [5.219, 3.156, 10.037], [4.613, 1.61, 6.521], [0.183, 9.697, 3.784], [3.736, 5.373, 9.924], [10.472, 10.114, 8.872], [1.193, 8.627, 8.997], [7.012, 5.337, 5.962], [1.937, 4.567, 7.868], [5.314, 10.601, 9.478], [2.399, 2.605, 1.499], [6.282, 5.909, 1.74], [10.718, 6.267, 0.547], [11.204, 10.128, 1.506], [2.526, 7.438, 10.852], [7.756, 7.503, 0.433], [8.931, 2.335, 1.644], [7.111, 4.03, 8.182], [3.63, 1.426, 8.815], [2.258, 2.07, 3.848], [10.85, 2.274, 5.43], [10.154, 11.182, 5.158], [1.719, 9.721, 0.079], [8.035, 5.616, 3.651], [2.862, 7.325, 5.267], [3.602, 8.36, 3.212], [3.811, 6.642, 1.567], [10.137, 7.728, 8.103], [5.135, 6.763, 6.379], [9.86, 3.661, 3.527], [6.484, 5.066, 10.696], [2.384, 9.583, 4.894], [3.398, 9.357, 9.734], [8.634, 1.532, 4.022], [6.489, 2.964, 6.092], [6.025, 9.974, 0.36], [6.416, 10.54, 7.018], [8.431, 9.729, 0.91], [8.806, 3.769, 5.659], [0.554, 4.487, 5.325], [4.534, 1.791, 2.679], [11.042, 2.095, 9.733], [8.986, 10.16, 7.093], [9.366, 10.801, 2.824], [7.203, 7.575, 4.557], [8.988, 0.699, 8.904], [1.076, 0.883, 0.493], [2.005, 5.19, 0.598], [6.563, 2.795, 0.861], [4.932, 10.603, 2.911]], "Zr": [[1.367, 0.008, 9.458], [8.511, 1.406, 6.531], [8.554, 6.377, 9.763], [7.003, 0.51, 2.033], [10.727, 3.661, 7.668], [8.285, 2.976, 10.157], [3.545, 10.641, 7.336], [5.217, 7.492, 10.717], [6.174, 1.377, 8.469], [0.735, 6.074, 9.572], [2.28, 3.128, 10.016], [6.892, 3.328, 3.544], [3.217, 7.235, 7.945], [6.149, 8.398, 2.328], [4.624, 4.107, 7.581], [1.39, 7.698, 1.922], [11.293, 3.471, 0.836], [8.576, 4.946, 1.323], [4.973, 5.926, 4.026], [11.138, 1.34, 3.074], [9.898, 6.155, 5.415], [0.43, 9.238, 6.544], [9.849, 0.447, 0.045], [7.708, 10.27, 4.687], [2.066, 4.597, 3.25], [2.393, 10.943, 2.538], [4.333, 0.83, 0.087], [4.461, 4.154, 1.087], [10.596, 8.627, 10.864], [9.507, 8.04, 2.656], [2.11, 2.319, 6.55], [7.616, 7.884, 6.964], [4.914, 9.088, 5.236], [7.735, 9.701, 9.525]]}}, "structure_relaxed_by_dft": {"cubic_cell_side_angstrom": 11.281, "positions_angstrom": {"Cu": [[4.264, 3.188, 4.671], [2.935, 5.049, 5.758], [10.947, 5.642, 2.904], [1.236, 0.254, 5.268], [6.065, 6.177, 8.49], [11.061, 0.765, 7.379]], "Ni": [[0.853, 6.538, 6.797], [10.318, 4.402, 10.164], [5.994, 0.968, 4.631], [7.142, 0.676, 10.739], [3.86, 9.179, 0.92], [0.557, 7.411, 4.444], [9.569, 8.675, 5.189], [8.91, 5.477, 7.565], [3.706, 0.332, 4.764], [5.333, 8.576, 8.11], [5.159, 3.135, 10.008], [4.624, 1.58, 6.518], [0.162, 9.693, 3.793], [3.707, 5.355, 9.843], [10.436, 10.119, 8.886], [1.191, 8.663, 8.967], [7.015, 5.328, 5.86], [1.921, 4.599, 7.803], [5.298, 10.54, 9.479], [2.414, 2.57, 1.473], [6.271, 5.872, 1.626], [10.791, 6.236, 0.551], [11.15, 10.123, 1.509], [2.47, 7.38, 10.798], [7.765, 7.564, 0.416], [8.882, 2.363, 1.685], [7.179, 3.966, 8.062], [3.632, 1.423, 8.788], [2.246, 1.984, 3.834], [10.847, 2.312, 5.424], [10.131, 11.191, 5.2], [1.717, 9.661, 0.099], [7.947, 5.715, 3.538], [2.812, 7.222, 5.113], [3.624, 8.356, 3.134], [3.82, 6.626, 1.518], [10.069, 7.781, 8.123], [5.122, 6.682, 6.337], [9.812, 3.684, 3.54], [6.455, 5.032, 10.594], [2.352, 9.493, 4.886], [3.374, 9.298, 9.704], [8.569, 1.562, 4.049], [6.448, 2.96, 6.016], [6.071, 9.935, 0.381], [6.322, 10.52, 7.007], [8.459, 9.746, 0.929], [8.784, 3.752, 5.723], [0.537, 4.536, 5.33], [4.527, 1.792, 2.652], [11.059, 2.068, 9.714], [8.92, 10.144, 7.1], [9.316, 10.753, 2.9], [7.155, 7.598, 4.583], [8.976, 0.715, 8.903], [1.069, 0.866, 0.543], [1.98, 5.156, 0.626], [6.551, 2.798, 0.848], [4.947, 10.576, 2.894]], "Zr": [[1.399, 0.017, 9.487], [8.476, 1.414, 6.558], [8.57, 6.365, 9.778], [6.975, 0.526, 2.043], [10.688, 3.623, 7.681], [8.236, 3.022, 10.123], [3.52, 10.598, 7.322], [5.192, 7.466, 10.661], [6.174, 1.363, 8.474], [0.684, 6.105, 9.448], [2.246, 3.163, 9.965], [6.859, 3.366, 3.494], [3.17, 7.252, 7.856], [6.163, 8.336, 2.318], [4.652, 4.104, 7.57], [1.427, 7.665, 1.965], [11.281, 3.407, 0.899], [8.592, 4.965, 1.294], [4.943, 5.905, 3.955], [11.073, 1.297, 3.111], [9.801, 6.144, 5.342], [0.391, 9.247, 6.55], [9.822, 0.493, 0.056], [7.624, 10.288, 4.728], [2.057, 4.466, 3.257], [2.366, 10.86, 2.529], [4.302, 0.837, 0.097], [4.433, 4.126, 1.069], [10.572, 8.603, 10.866], [9.527, 8.053, 2.67], [2.123, 2.316, 6.589], [7.585, 7.864, 6.958], [4.869, 8.996, 5.213], [7.739, 9.701, 9.512]]}}, "notes_on_the_results": {"why_null": "Values of youngs_modulus_gpa, bulk_modulus_gpa and shear_modulus_gpa that aren't known to be sound are left out."}, "run_times": ["melt and quench on the learned potential PET-MAD-S 1.6, 6 runs (96 to 101 atoms): 3,954 to 4,822 s each on 4 vCPUs (Intel Xeon).", "r²SCAN relaxation in VASP, 6 runs (96 to 101 atoms): 988 to 2,180 s each on 16 vCPUs (AMD EPYC, Intel Xeon).", "r²SCAN elastic constants in VASP, 6 runs (96 to 101 atoms): 1,262 to 2,238 s each on 16 vCPUs (AMD EPYC)."]}